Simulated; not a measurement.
{"step": "Zr(C2H5)Br3* → Zr(C2H4)Br3* + H*", "face": "D0₂₃-ZrAl₃(110)", "about": "Part of a network of reactions for the thermal atomic layer deposition of ZrAl3 on itself. The slab was cut from the crystal at rev-vdW-DF2's lattice (a = 4.007, c = 17.296 Å), and is 8.6 Å thick, with its lowest 57% of atoms held and Al outermost. In rev-vdW-DF2 it had the lowest surface energy of 26 endings of 5 low-index faces that aren't polar, each in its smallest cell, at chemical potentials midway between those of the film's equilibria with its two neighbouring solids. In rev-vdW-DF2's tests of this slab with Cl, CO and an adatom, a finer k-mesh than the energies' moved an energy of adsorption by up to 0.03 eV (1.9%), a wider cell (where the site was the same) by 0.01 eV (0.7%), and more held layers by 0.05 eV (3.6%), where the percentages are of those energies' mean size. The film is taken to be this form of the crystal, though it may grow in another, or be amorphous.", "method": "Plane-wave PAW DFT in our DFT code. rev-vdW-DF2 made the structures and vibrations, from starts that learned potentials proposed, and r²SCAN+rVV10, optB88-vdW and RPBE are single points on those structures. optB88-vdW is close kin to rev-vdW-DF2, so their agreement shows little, and RPBE has no dispersion, so it binds large fragments too weakly. A star marks what is adsorbed. Each fragment is alone in its cell on a clean face, where a film that grows is crowded and rough. Energies are electronic, with no zero-point energy unless they say so. The slab is Al66Zr18, with its lowest 48 atoms held, in a cell of 1.47 nm² by 27.5 Å, with a dipole correction. Its k-mesh is 2×2 shifted for structures and 3×3 shifted for energies, which are extrapolated from a Gaussian smearing of 0.2 eV. Each energy had a search for lower electronic states. rev-vdW-DF2's also tested for a magnet, and the other methods have spin only where it found one. Wavenumbers are with the slab held still, so by the reduced mass the stretch of a bond to one of its atoms is too low, by up to about half where that atom is much the lighter. Reactants and products are each at their lowest found, and apart, from runs that aren't among those timed here. Atoms count as bonded within 1.22 times the sum of their covalent radii plus 0.1 Å, and hollows of different stacking aren't told apart.", "search": "The learned potential PET-MAD began 18 scans and 40 guesses with the bonds half made, and refined the lowest, which it also tried at 24 other places. Another learned potential climbed from 32 copies of the lowest tops. DFT tried 4 of the lowest paths, and a lower one may exist. Moves between sites and conformers are taken to be faster than the step. One calculator jumped between all these structures, which is the likely cause of any warning on its trajectory's energy.", "known_errors": ["Against 15 barriers of small molecules on Ru, Rh, Ir and NiAl, derived from measurements (three are those of functionals that match molecular beams, one of them RPBE), the mean absolute error was 0.41 eV (46% of the mean size) in rev-vdW-DF2, 0.50 (55%) in r²SCAN+rVV10, 0.35 (39%) in optB88-vdW and 0.16 (18%) in RPBE. On average rev-vdW-DF2 put the 7 from the gas 0.56 eV (77%) too low, the 5 splittings on the surface 0.29 eV (31%) too low and the 3 recombinations 0.28 eV (22%) too high. In rev-vdW-DF2, 29 differences between them of over 0.2 eV (0.87 on average) were 58% off, and 86% had the right sign. So rev-vdW-DF2 missed our pass mark (0.2 eV and 25%, with differences under 50% off and 85% right in sign). RPBE met it. Trends between faces are barely tested. No measured case had a halogen, a precursor or a large ligand, or was on Mo or a silicide.", "In all 26 whole reactions that were checked against tabulated enthalpies (of metal halides, carbonyls and RuO₄), all four methods put the way from the gaseous precursor to the film too far uphill, by a mean 1.6 to 1.9 eV a molecule (47% to 57% of the mean size). Their spread doesn't show this error, and how it's shared among the steps is unknown.", "A random 162 steps were searched again on PET-MAD alone, about three times as hard and from another seed. In rev-vdW-DF2 its top was over 0.1 eV lower (about 14% of a typical barrier) in 24, and that much higher in 11. Only 10 of the lower ones were converged saddles that lead to the products, and those were at most 0.5 eV lower.", "As a test of the program alone, VASP made r²SCAN+rVV10 single points on the same structures for 1099 steps of smaller fragments without spin. Its barriers differed from our DFT code's by a mean 0.004 eV (0.6% of their mean size), and by at most 0.03."], "outcome": "The top is a saddle that was converged on DFT's forces, with a negative curvature along its mode. DFT relaxations from its two sides gave the structures before and after it. Those could stop at 0.05 eV/Å, so either may be a shelf and no true minimum.", "top_above_the_reactants_eV": {"rev-vdW-DF2": 0.71, "r²SCAN+rVV10": 0.72, "optB88-vdW": 0.72, "RPBE": 0.64, "range": "0.08 eV, 11% of their mean size (0.01 eV without RPBE)"}, "reaction_energy_eV": {"rev-vdW-DF2": -0.03, "r²SCAN+rVV10": -0.04, "optB88-vdW": -0.05, "RPBE": 0.04, "range": "0.09 eV, of values near zero (0.02 eV without RPBE)", "signs": "differ, but only by RPBE's"}, "rates": {"about": "By transition-state theory, at kT/h over the highest in free energy of the top and the two sides, with no tunnelling, diffusion or count of equivalent paths. Where two fragments meet, a constant is per site, and is to be multiplied by both coverages. The adsorbate's atoms vibrate harmonically on a rigid slab, with imaginary modes and those under 50 cm⁻¹ raised to that, which understates the entropy of what is loosely bound.", "°C": [200, 300, 400], "forward": {"rev-vdW-DF2_zero_point_change_to_the_top_eV": -0.12, "rev-vdW-DF2_prefactor_over_the_top_at_300_°C_per_s": "7.5e+12", "log10_rate_constant_per_s": {"rev-vdW-DF2": [6.5, 7.7, 8.5], "r²SCAN+rVV10": [6.4, 7.6, 8.4], "optB88-vdW": [6.5, 7.7, 8.5], "RPBE": [7.3, 8.3, 9.0], "range": [0.9, 0.7, 0.6], "range_without_RPBE": [0.1, 0.1, 0.1]}}, "backward": {"rev-vdW-DF2_zero_point_change_to_the_top_eV": 0.04, "rev-vdW-DF2_prefactor_over_the_top_at_300_°C_per_s": "2.9e+13", "log10_rate_constant_per_s": {"rev-vdW-DF2": [5.0, 6.6, 7.6], "r²SCAN+rVV10": [4.9, 6.4, 7.5], "optB88-vdW": [4.8, 6.4, 7.5], "RPBE": [6.5, 7.8, 8.7], "range": [1.7, 1.4, 1.2], "range_without_RPBE": [0.2, 0.2, 0.1]}}}, "in_rev-vdW-DF2": {"apart": {"Zr(C2H5)Br3*": "Zr to 4 Al and 1 Zr; Br to 1 Al (×3); C to 1 Al", "Zr(C2H4)Br3*": "Zr to 4 Al and 1 Zr; Br to 1 Al (×3); C to 1 Al (×2)", "H*": "H to 2 Al"}, "along_the_path": {"before": {"eV_against_the_top_on_the_structures_mesh": -0.13, "parting_C8–H11_Å": 1.2, "bonded": "Zr to 4 Al and 1 Zr; Br to 1 Al (×3)"}, "top": {"eV_against_the_top_on_the_structures_mesh": 0.0, "parting_C8–H11_Å": 1.57, "bonded": "Zr to 4 Al and 1 Zr; Br to 1 Al (×3); H to 1 Al"}, "after": {"eV_against_the_top_on_the_structures_mesh": -0.14, "parting_C8–H11_Å": 2.33, "bonded": "Zr to 4 Al and 1 Zr; Br to 1 Al (×3); H to 1 Al"}}, "at_the_top": {"bonds_to_the_slab_Å": {"Zr1–Al(s)": [3.0, 3.19, 3.2, 3.26], "Zr1–Zr(s)": [3.14], "Br2–Al(s)": [2.54], "Br3–Al(s)": [2.56], "Br4–Al(s)": [2.5], "H11–Al(s)": [1.94]}, "own_bonds_Å": {"Zr1–Br2": 2.71, "Zr1–Br3": 2.74, "Zr1–Br4": 2.8, "Zr1–C5": 2.45, "Zr1–C8": 2.64, "C5–C8": 1.41, "Zr1–H11": 1.99}, "bader_charge_e": -1.22, "bader_charges_e": {"Zr1": 1.56, "Br2": -0.71, "Br3": -0.72, "Br4": -0.73, "C5": -0.23, "C8": -0.1}, "work_function_eV": {"clean": 4.21, "with_it": 4.12}, "d_band_centre_of_the_bonded_atoms_when_clean_eV": 1.24, "largest_move_of_a_slab_atom_Å": 0.13, "wavenumbers_cm-1": "601i 31 40 48 69 76 94 101 108 120 127 130 155 187 189 231 345 422 462 724 797 837 1039 1108 1208 1224 1402 1436 1488 3011 3059 3091 3147", "structure_Å": "Zr1 0.00 0.00 1.67; Br2 0.09 -2.63 2.31; Br3 -2.58 0.04 2.60; Br4 -0.01 2.72 2.31; C5 0.92 0.09 3.95; H6 0.53 -0.80 4.44; H7 0.58 1.04 4.35; C8 2.13 0.01 3.24; H9 2.71 -0.91 3.26; H10 2.72 0.92 3.09; H11 1.98 -0.18 1.68; Zr(s) -0.34 0.09 -1.45; Al(s) -0.89 2.54 -0.03; Al(s) -2.80 0.56 0.10; Al(s) 2.29 -0.42 -0.22; Al(s) 0.23 -2.56 -0.23"}}, "run_times": ["a search for a fragment's poses with the learned potential PET-MAD (95 atoms): 864 s on 16 vCPUs (AMD EPYC).", "a search for a step's saddles with the learned potential PET-MAD (95 atoms): 519 s on 16 vCPUs (AMD EPYC).", "rev-vdW-DF2 search for a saddle and its ends in our DFT code, with the learned potential PET-MAD choosing the steps, 2 runs (95 atoms): 488 to 746 s each on 16 vCPUs (AMD EPYC).", "rev-vdW-DF2 relaxation of a slab in our DFT code (84 atoms): 34 s on 16 vCPUs (Intel Xeon).", "rev-vdW-DF2 single point on a slab in our DFT code, with a search for lower electronic states, 3 runs (84 to 95 atoms): 20 to 343 s each on 16 vCPUs (AMD EPYC).", "r²SCAN+rVV10 single point on a slab in our DFT code, with a search for lower electronic states, 2 runs (84 to 95 atoms): 112 to 129 s each on 16 vCPUs (AMD EPYC).", "optB88-vdW single point on a slab in our DFT code, with a search for lower electronic states, 2 runs (84 to 95 atoms): 68 to 71 s each on 16 vCPUs (AMD EPYC, Intel Xeon).", "RPBE single point on a slab in our DFT code, with a search for lower electronic states, 2 runs (84 to 95 atoms): 30 s each on 16 vCPUs (AMD EPYC).", "searches for saddles and their ends with a learned potential, and not DFT (95 atoms): 18 s on one shared H100.", "rev-vdW-DF2 force constants of an adsorbate by finite differences in our DFT code, 2 runs (95 atoms): 369 to 457 s each on 16 vCPUs (AMD EPYC)."]}